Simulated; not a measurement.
{"property": "capture of carriers at a defect's level", "host": "Hf₀.₅Zr₀.₅O₂ in hafnia's polar orthorhombic form, with Hf and Zr in alternate (001) planes", "formula": "HfZrO4", "space_group": "Pc", "defect": "N on a site of O next to Sc on a site of Hf", "symbol": "N_O–Sc_Hf", "level": "(+2/+1)", "lies_on": "site 2 of O's 4 kinds (2 Hf and 1 Zr at a mean 2.11 Å in the crystal)", "method": "Every value is calculated by DFT, and not measured, in our plane-wave PAW DFT code. Each is under its method's name: the screened hybrid HSE06; DD-r²SCAN, which is r²SCAN with a share of 1/ε∞ = 0.205 of unscreened exact exchange; the middle-range hybrid HISS; or plain r²SCAN, whose gap is too narrow. The cell has 144 sites, on r²SCAN's lattice, with one mean-value k-point and smooth cutoffs centred on 510 eV (HSE06 and HISS) and 540 eV (DD-r²SCAN and r²SCAN). Each charge's start came from a search of many sites, shapes and spins in r²SCAN and HSE06, on an earlier build. HSE06 relaxed those starts. To find two states that a downhill path joins, one charge's structure is then given the other charge and relaxed. Each method relaxed both states at those spins, and followed each along the line through the minima, with closed shells kept unpolarised. Lower electronic states were searched for at both minima's structures, and not at the other points. The points take a looser SCF tolerance than the default, which moved a test's energy by under 0.2 meV. Where the carrier leaves its orbital on the defect, the difference of the two curves is extended as a straight line. Levels have Kumagai and Oba's correction (Phys. Rev. B 89, 195205), and count from that method's own band edges. The ions beyond the cell are added, as a second vibration that a point charge displaces, to the relaxation energies, Huang–Rhys factors, light, barriers and cross-sections. Cross-sections follow Alkauskas, Yan and Van de Walle (Phys. Rev. B 90, 075202), on each method's anharmonic curves. All take HSE06's electron–phonon coupling with the bands within 26 meV of the edge, uncorrected for the cell's charge, and a point charge's Sommerfeld factor at HSE06's harmonic mean mass. That analysis is by our own code. There is no spin–orbit coupling, dispersion term, vibrational entropy or narrowing of the gap by vibrations.", "lab_check": {"result": "This kind missed most of the marks that were set before it was compared with measurements. Only its levels passed. The figures are HSE06's, mostly for Si, Ge and GaN, and no gate oxide or silicon nitride was checked.", "levels": "Passed in HSE06 and DD-r²SCAN, and missed in the other two. 55 of 57 were found, and missed by 0.13 eV on average (10% of the gap), and by up to 0.67. DD-r²SCAN's missed by 0.13, HISS's by 0.18 and r²SCAN's by 0.28. Differences within a host missed by 0.14 eV, which is 90% of their mean size, though those over 0.2 eV had the right sign in 93% of pairs. The only three in oxides (Ga₂O₃ and ZnO) were all about 0.4 eV too shallow (34 to 71% of their depth). HSE06's gaps of GaN and AlN are 8% too narrow, and the other hybrids' 5 to 16% too wide. Oxides' gaps may be further off.", "relaxation_energies": "Missed. 20 were too large by 0.17 eV on average (53% of the measured mean), as an offset and not a factor, and the other hybrids' were larger still. In GaN about 0.07 eV of that comes from how the measured ones are defined. Changes within a host were good to 28%, and those over 0.1 eV had the right sign in 96% of pairs. Ten phonon energies were 37% too low, largely as they leave out the ions beyond the cell.", "light": "Missed. All 16 energies were too low, by 0.45 eV on average (17%; DD-r²SCAN's missed by 12% and HISS's by 11%) and by up to 1.3 in ZnO, though changes over 0.2 eV within a host all had the right sign. Ten widths in GaN were within 11% on average, but their order was unreliable.", "cross_sections": "Missed badly. 30 of 44 got a value. The 16 that release under three times their relaxation energy were off by a median factor of 10, and by up to 10⁵. The other 14 were off by a median factor of about 6,000, and by up to 10¹⁰ or more, nearly all too low, as were all 7 at attractive centres.", "barriers": "Missed. The cross-sections' own had a value for only 11, which missed by 0.02 eV on average, or as much as their size. Of the 16 classical barriers on the curves, 8 were under 0.1 eV, and the rest were 0.12 to 2.3 eV. So a high barrier or a small cross-section here doesn't show that the real capture is slow."}, "known_error": "A random sample, of 69 levels of 25 defects, was repeated in HSE06 in a cell about twice as large, at one k-point. In gaps over 2 eV the levels moved by 0.3% of the gap on average, the relaxation energies by 1.5% of their mean and the barriers by 5% of theirs. In narrower gaps those were 1.3%, 7% and 27%, the last mostly in a few cases. Cross-sections typically moved under twofold, but at worst by over 10⁵ (in Ge). By the later, fuller set of those repeats, about one in nine distances between the minima, and one in seven Huang–Rhys factors, moved by 10% or more. Searching 26 crossings in all coordinates changed their barriers by about 20% of their mean, and lowered 5 by over 0.1 eV. In a small cell, VASP's HSE06 repeated 172 sums of the two relaxation energies to 0.3% of their mean in the wider gaps, and to 0.5% in the narrower. In one more it ended in another electronic state, and was 55% higher. A barrier that rests on an extended curve is rough. Searching 61 defects again, with three times the random moves, found a lower state at 7 of their 183 stable charges (4%).", "definitions": "Q is the mass-weighted distance along the straight line from the higher charge's minimum (x = 0) to the lower's (x = 1). A charge's relaxation energy is its energy at the other's structure above its own minimum. Its phonon energy is from the cell's curvature along Q about that minimum, and its Huang–Rhys factor counts the phonons in its relaxation. A barrier on the curves is the least classical energy at which the two states meet, with the carrier at its band's edge. Tunnelling or a crossing off the line can make a real activation energy far lower, and a repulsive centre's field adds to it. Marcus's is (released − λ)²/4λ, for the mean relaxation energy λ, where the two are within twofold. A capture is inverted if it releases more than the final charge's relaxation energy. Light's energies are vertical ones, between the level and that band's edge. They're given where they lie in the gap and both charges keep the carrier on the defect, and don't show that it glows. A width is at half height, for a Gaussian. It takes one vibration along the line for all those in the cell, and so is narrower than they would give wherever soft and stiff ones both take part. A cross-section is for direct capture by many phonons alone, into one final structure, and is the coefficient over √(3kT/m), with the density-of-states mass. It leaves out capture through excited or hydrogen-like states, other vibrations, Auger capture and light, so a real one can be far larger. The carrier is taken to be in its band, though many oxides trap holes by themselves. A host's atom between the sites, with an empty site beside it, has sometimes just swung aside by about 1 Å, with its bonds whole. A small v is a vacancy.", "notes_with_values_in_HSE06_unless_they_name_another_method": ["In this host HSE06 traps a hole with no defect, about 0.35 eV from its band's edge. So a defect binds one only by as much as its level is deeper than that.", "Some of these results are doubtful; see the notes after them."], "band_gap_eV": {"HSE06": 5.62, "DD-r²SCAN": 6.33, "HISS": 6.49, "r²SCAN": 4.47}, "level_above_valence_band_eV": {"HSE06": 2.11, "DD-r²SCAN": 2.27, "HISS": 2.61, "r²SCAN": 1.17}, "distance_between_the_minima_u½Å": {"HSE06": 5.52, "DD-r²SCAN": 5.43, "HISS": 5.47, "r²SCAN": 5.44}, "longest_move_of_an_atom_Å": {"HSE06": 0.84, "DD-r²SCAN": 0.83, "HISS": 0.84, "r²SCAN": 0.82}, "part_of_each_relaxation_energy_from_ions_beyond_the_cell_eV": 0.29, "states": [{"charge": 2, "net_spin_μB": 0, "structure_in_HSE06": "One N lies between the sites, with 2 O at 1.44 Å, 1 Sc at 2.07 Å and 1 Hf at 2.27 Å. One Sc lies 0.39 Å from a 7-fold site of Hf, with 6 O at 2.01 to 2.24 Å and 1 N at 2.07 Å. A 3-fold site of O is empty, 1.22 Å from the N and 2.42 Å from the Sc. Those two atoms are 2.07 Å apart.", "relaxation_energy_eV": {"HSE06": 2.41, "DD-r²SCAN": 2.43, "HISS": 2.7, "r²SCAN": 1.84}, "phonon_energy_meV": {"HSE06": 77, "DD-r²SCAN": 76, "HISS": 84, "r²SCAN": 69}, "Huang_Rhys_factor": {"HSE06": 31.0, "DD-r²SCAN": 31.0, "HISS": 32.0, "r²SCAN": 26.0}}, {"charge": 1, "net_spin_μB": 1, "structure_in_HSE06": "One N lies 0.52 Å from a 3-fold site of O, with 1 O at 1.34 Å, 1 Sc at 2.15 Å, 1 Hf at 2.22 Å and 2 Zr at 2.61 to 2.95 Å. One Sc lies 0.32 Å from a 7-fold site of Hf, with 6 O at 2.02 to 2.26 Å and 1 N at 2.15 Å. Those two atoms are 2.15 Å apart. Of the host's other atoms, these have drawn apart: Hf–O from 2.14 to 3.15 Å.", "relaxation_energy_eV": {"HSE06": 3.28, "DD-r²SCAN": 3.53, "HISS": 3.62, "r²SCAN": 3.17}, "phonon_energy_meV": {"HSE06": 32, "DD-r²SCAN": 32, "HISS": 34, "r²SCAN": 31}, "Huang_Rhys_factor": {"HSE06": 98.0, "DD-r²SCAN": 100.0, "HISS": 100.0, "r²SCAN": 98.0}}], "electron_capture": {"reaction": "N_O–Sc_Hf(+2) + e⁻ → N_O–Sc_Hf(+1)", "centre": "attractive", "energy_released_eV": {"HSE06": 3.51, "DD-r²SCAN": 4.06, "HISS": 3.89, "r²SCAN": 3.3}, "barrier_rests_on_an_extended_curve_in": "HISS and r²SCAN", "barrier_on_the_curves_eV": {"HSE06": 0.04, "DD-r²SCAN": "not found, as the level stops moving", "HISS": 0.05, "r²SCAN": 0.01}, "Marcus's_barrier_eV": {"HSE06": 0.04, "DD-r²SCAN": 0.1, "HISS": 0.04, "r²SCAN": 0.06}, "emitted_light_eV": {"HSE06": 0.23, "DD-r²SCAN": 0.53, "HISS": 0.27, "r²SCAN": 0.13}, "its_width_at_0_K_eV": {"DD-r²SCAN": 0.4}, "doubts_on_the_cross_section": "A value over 2.4e-14 cm² passes what s-wave scattering allows at 300 K, so it only shows that the capture is very fast.", "direct_multiphonon_cross_section_at_300_K_cm²": {"HSE06": 3.4e-13, "HISS": 1.1e-13, "r²SCAN": 4.4e-13}, "its_range_among_the_hybrids_in_decades": 0.5, "in_HSE06": {"coupling_eV_per_u½Å": 0.02, "coupling_taken_at": "N_O–Sc_Hf(+1)", "Sommerfeld_factor_at_300_K": 18.0, "coefficient_at_300_K_cm³_per_s": 3e-06, "cross_section_cm²": {"150 K": 6.7e-13, "450 K": 2.4e-13}, "its_activation_energy_near_300_K_eV": -0.02}}, "hole_capture": {"reaction": "N_O–Sc_Hf(+1) + h⁺ → N_O–Sc_Hf(+2)", "centre": "repulsive", "energy_released_eV": {"HSE06": 2.11, "DD-r²SCAN": 2.27, "HISS": 2.61, "r²SCAN": 1.17}, "barrier_on_the_curves_eV": {"HSE06": 0.04, "DD-r²SCAN": 0.01, "HISS": 0.0}, "Marcus's_barrier_eV": {"HSE06": 0.05, "DD-r²SCAN": 0.04, "HISS": 0.02, "r²SCAN": 0.18}, "absorbed_light_that_frees_the_carrier_eV": {"HSE06": 5.39, "DD-r²SCAN": 5.8, "HISS": 6.22, "r²SCAN": 4.34}, "direct_multiphonon_cross_section_at_300_K_cm²": {"HSE06": 5.6e-18, "DD-r²SCAN": 1.2e-17, "HISS": 1.5e-17, "r²SCAN": 6.5e-21}, "its_range_among_the_hybrids_in_decades": 0.4, "in_HSE06": {"coupling_eV_per_u½Å": 0.0027, "coupling_taken_at": "N_O–Sc_Hf(+2)", "Sommerfeld_factor_at_300_K": 0.016, "coefficient_at_300_K_cm³_per_s": 4.1e-11, "cross_section_cm²": {"150 K": 1.6e-18, "450 K": 9.9e-18}, "its_activation_energy_near_300_K_eV": 0.04}}, "agreement_between_methods": {"the_level_lies": {"in the gap's lower half": "HSE06, DD-r²SCAN, HISS and r²SCAN"}, "the_lower_barrier_on_the_curves_is": {"neither, within 0.05 eV or both too high": "HSE06 and HISS", "the electron's": "r²SCAN"}, "the_electron's_capture_is": {"inverted": "HSE06, DD-r²SCAN, HISS and r²SCAN"}, "the_hole's_capture_is": {"not inverted": "HSE06, DD-r²SCAN, HISS and r²SCAN"}, "range_of_λ_among_the_hybrids_as_percent_of_its_mean": 11}, "atoms_in_HSE06": {"orbital_that_takes_the_carrier": "By Löwdin's projections at x = 0.43 and one k-point, which can make like atoms differ, it has 46% on N1 (mostly p), 22% on O1 (mostly p) and 9% on O2 (mostly p), and 1% on the half of the atoms that is furthest from the defect.", "bonds_and_near_distances_that_change_most_Å_from_+2_to_+1": ["O1–N1 1.438 → 2.702", "Zr1–N1 3.511 → 2.613", "Hf2–O2 2.674 → 3.153", "Zr3–O1 2.374 → 2.077", "Zr4–N1 3.219 → 2.951", "Zr2–O1 2.189 → 2.004"], "columns": "atom | place at x = 0, in Å from the defect's middle | move to x = 1, in Å | moments at x = 0 and 1, in μB | Bader charges likewise", "nearest_atoms": ["N1 | 0.08 -0.73 0.31 | 0.35 0.18 -0.74 | 0.00 0.55 | -0.28 -0.59", "Sc1 | -0.96 1.06 0.20 | 0.09 -0.07 0.14 | 0.00 0.01 | 2.09 2.12", "O1 | -0.28 -0.47 1.68 | -0.07 0.22 0.46 | 0.00 0.02 | -0.94 -1.34", "O2 | -1.18 -0.97 -0.34 | 0.32 0.11 -0.26 | 0.00 0.24 | -0.93 -0.82", "O3 | -2.29 1.75 1.54 | 0.01 0.02 0.01 | 0.00 0.00 | -1.38 -1.37", "O4 | 0.28 2.01 -1.14 | -0.01 0.06 0.04 | 0.00 0.01 | -1.40 -1.39", "O5 | -2.49 1.75 -1.08 | 0.04 -0.05 0.04 | 0.00 0.00 | -1.38 -1.39", "O6 | 0.40 2.07 1.48 | 0.02 0.06 0.03 | 0.00 0.00 | -1.38 -1.38", "Hf1 | 1.83 -2.17 0.28 | 0.01 0.02 -0.06 | 0.00 0.04 | 2.74 2.74", "Zr1 | 1.51 0.81 -2.50 | -0.04 -0.04 0.07 | 0.00 0.05 | 2.72 2.72", "O7 | 3.33 -0.95 -0.54 | 0.07 -0.02 0.01 | 0.00 0.00 | -1.39 -1.38", "O8 | 0.26 -3.00 -1.07 | -0.04 -0.09 -0.04 | 0.00 0.00 | -1.38 -1.38", "O9 | 0.40 -3.10 1.53 | -0.01 0.09 -0.06 | 0.00 0.00 | -1.37 -1.39", "O10 | -0.27 -0.28 -3.01 | 0.01 -0.04 -0.12 | 0.00 0.01 | -1.36 -1.36", "Zr2 | -1.23 -2.11 2.79 | 0.04 0.14 -0.04 | 0.00 0.01 | 2.75 2.74", "Zr3 | 1.48 0.72 2.74 | -0.07 -0.06 0.01 | 0.00 0.00 | 2.75 2.74", "Zr4 | -1.10 -2.02 -2.39 | 0.02 -0.03 -0.07 | 0.00 0.01 | 2.74 2.73", "Hf2 | -3.54 -2.05 0.30 | -0.09 -0.04 0.00 | 0.00 0.00 | 2.77 2.75"]}, "curves_in_HSE06": {"columns": "x | Q in u½Å | the cell's energy in eV above its own minimum, of N_O–Sc_Hf(+2) | of N_O–Sc_Hf(+1). Brackets mark a point that the curve leaves out, as one charge's electrons are changing their state there or before it, and a dash one that wasn't obtained.", "points": ["-0.27 | -1.49 | 2.675 | (5.893)", "-0.22 | -1.19 | 1.452 | (4.655)", "-0.15 | -0.85 | 0.618 | (3.794)", "-0.12 | -0.68 | 0.351 | 3.506", "0.00 | 0.00 | 0.000 | 2.990", "0.14 | 0.79 | 0.233 | 2.588", "0.29 | 1.58 | 0.651 | 1.840", "0.43 | 2.37 | 1.045 | 1.152", "0.57 | 3.15 | 1.368 | 0.645", "0.71 | 3.94 | 1.636 | 0.289", "0.86 | 4.73 | 1.881 | 0.073", "1.00 | 5.52 | 2.123 | 0.000", "1.20 | 6.61 | 2.459 | 0.148", "1.40 | 7.71 | (2.958) | 0.619", "1.59 | 8.76 | (3.764) | 1.345", "1.80 | 9.93 | – | 2.848"]}, "host_crystal": {"primitive_cell_Å": ["0.0000 5.0511 0.0000", "-0.0077 0.0000 5.0781", "5.2654 0.0000 -0.0080"], "supercell_matrix": [[-2, 1, -1], [1, -2, -1], [-1, -2, 1]], "nearest_image_Å": 12.5, "means_over_directions_in_r²SCAN": {"optical_permittivity": 4.88, "static_permittivity": 23.6, "mean_longitudinal_optical_phonon_meV": 83}, "masses_of_one_band_and_valley_in_HSE06": {"electron": {"density_of_states": 1.8, "harmonic_mean": 1.8}, "hole": {"density_of_states": 2.5, "harmonic_mean": 1.7}}}, "notes_on_the_results": {"notes_with_values_in_HSE06_unless_they_name_another_method": ["In N_O–Sc_Hf(+2), N has left its site.", "At the other charge's structure N_O–Sc_Hf(+2) has a lower electronic state than the one whose values are given: by 0.63 eV in HSE06 (net spin 2 μB), 0.81 eV in DD-r²SCAN (net spin 2 μB), 0.81 eV in HISS (net spin 2 μB) and 0.48 eV in r²SCAN (net spin 2 μB).", "This N_O–Sc_Hf(+1) lies 0.11 eV above the lowest that was found at that charge, and so is metastable. The level between the two charges' lowest states is at 2.00 eV from the valence band's edge.", "In HSE06 the carrier moves to other atoms on the way to the conduction band, and the curves follow it. Its first orbital might give a lower barrier.", "In HSE06, DD-r²SCAN, HISS and r²SCAN an atom moves by over 0.6 Å, so one straight vibration describes the change only roughly.", "In DD-r²SCAN the level stops moving along the line before it reaches the conduction band. An excited state, which an extended curve may follow, or other motions could still take it there, so this doesn't show that electrons are captured slowly.", "In DD-r²SCAN the carrier moves to other atoms on the way to the conduction band, and the curves follow it. Its first orbital might still reach the band.", "In HISS and r²SCAN the carrier changes its orbital on the defect between the minima. The curves keep to one orbital, so barriers beyond that change are less sure."]}, "run_times": ["HSE06 relaxation and search for lower electronic states in our DFT code, 4 runs (144 atoms): 29 to 46 s each on one H100.", "HSE06 in our DFT code: both charges' relaxations, the points of both curves, and the searches for lower electronic states (144 atoms): 346 s on one H100.", "HSE06 relaxation of the perfect supercell, and band edges in the primitive cell, in our DFT code (144 atoms): 24 s on one H200.", "HSE06 electron–phonon couplings with the band edges in our DFT code (144 atoms): 154 s on one H100.", "DD-r²SCAN in our DFT code: both charges' relaxations, the points of both curves, and the searches for lower electronic states (144 atoms): 394 s on one H100.", "DD-r²SCAN relaxation of the perfect supercell, and band edges in the primitive cell, in our DFT code (144 atoms): 24 s on one H200.", "HISS in our DFT code: both charges' relaxations, the points of both curves, and the searches for lower electronic states (144 atoms): 591 s on one H100.", "HISS relaxation of the perfect supercell, and band edges in the primitive cell, in our DFT code (144 atoms): 34 s on one H200.", "r²SCAN in our DFT code: both charges' relaxations, the points of both curves, and the searches for lower electronic states (144 atoms): 1,599 s on 32 vCPUs (Intel Xeon 6975P-C).", "r²SCAN relaxation of the perfect supercell, and band edges in the primitive cell, in our DFT code (144 atoms): 17 s on 32 vCPUs (AMD EPYC)."]}